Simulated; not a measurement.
{"formula": "Ca2ZnP2", "space_group": "Cmc2_1", "property": "Raman spectrum", "method": {"name": "harmonic modes at Γ, from force constants, Born charges and Raman tensors by perturbation theory in r²SCAN, with Placzek's formula for a powder's areas at 532 nm and 300 K, off resonance", "program": "The DFT code, with our own scripts for the modes, their symmetries and their areas", "known_error": "In our tests on 40 insulators, half of 110 measured Raman lines were met within 1.4%, and nine in ten within 7%; the line of largest area was the one that is measured strongest in 8 of 10 crystals (whose spectra we took from memory), and no efficiency was set against a measured one."}, "notes": ["Strongest means of largest area. Widths aren't calculated, and a narrow line may stand taller.", "Only a few kinds of bond are examined in naming a mode's motion, so it may also stretch others.", "Stability away from Γ wasn't calculated.", "The remaining notes are on the crystal's structure and ground state.", "The gap in r²SCAN is typically 20 to 30% too narrow, by our tests."], "caution": "Some of these results are doubtful; see the notes after them.", "structure": {"cell": {"a": 4.064, "b": 15.467, "c": 6.993}, "sites": [["Ca", "4a", 0, 0.0326, 0], ["Ca", "4a", 0, 0.2041, 0.333], ["Zn", "4a", 0, 0.4054, 0.1513], ["P", "4a", 0, 0.1695, 0.7367], ["P", "4a", 0, 0.4379, 0.7944]], "relaxed_in": "r²SCAN", "starting_structure": "a calculated one, made by putting other elements into a structure from the Materials Project or the Crystallography Open Database and relaxing it with the learned potential PET-OMat"}, "values": {"lines_allowed_by_symmetry": 27, "strongest_line_cm-1": 159, "strongest_line_percent_of_area": 18, "strongest_line_efficiency_1e-9_per_cm_per_sr": 380, "total_efficiency_1e-9_per_cm_per_sr": 2100, "lines": [{"frequency_cm-1": 98, "symmetry": "B2", "area_percent_of_strongest": 5, "kinetic_energy_and_motion": "Zn 80%"}, {"frequency_cm-1": 100, "symmetry": "A1", "area_percent_of_strongest": 34, "kinetic_energy_and_motion": "Zn 85%"}, {"frequency_cm-1": 115, "symmetry": "A2", "area_percent_of_strongest": 67, "kinetic_energy_and_motion": "Zn 52%, Ca 26%, P 21%"}, {"frequency_cm-1": 118, "symmetry": "A1", "area_percent_of_strongest": 16, "kinetic_energy_and_motion": "Ca 51%, Zn 40%"}, {"frequency_cm-1": 139, "symmetry": "A1", "area_percent_of_strongest": 37, "kinetic_energy_and_motion": "Ca 64%, P 33%"}, {"frequency_cm-1": 140, "symmetry": "B1", "area_percent_of_strongest": "<1", "kinetic_energy_and_motion": "Ca 90%"}, {"frequency_cm-1": 142, "symmetry": "A2", "area_percent_of_strongest": "<1", "kinetic_energy_and_motion": "Ca 70%, Zn 26%"}, {"frequency_cm-1": 150, "symmetry": "B2", "area_percent_of_strongest": 11, "kinetic_energy_and_motion": "Ca 67%, Zn 28%"}, {"frequency_cm-1": 159, "symmetry": "A1", "area_percent_of_strongest": 100, "kinetic_energy_and_motion": "Ca 79%, P 19%"}, {"frequency_cm-1": 164, "symmetry": "B1", "area_percent_of_strongest": 4, "kinetic_energy_and_motion": "Zn 45%, Ca 29%, P 26%"}, {"frequency_cm-1": 167, "symmetry": "B2", "area_percent_of_strongest": 2, "kinetic_energy_and_motion": "Ca 39%, P 31%, Zn 30%"}, {"frequency_cm-1": 188, "symmetry": "A2", "area_percent_of_strongest": "<1", "kinetic_energy_and_motion": "Ca 95%"}, {"frequency_cm-1": 200, "symmetry": "A1", "area_percent_of_strongest": 47, "kinetic_energy_and_motion": "Ca 62%, Zn 25%"}, {"frequency_cm-1": 211, "symmetry": "B2", "area_percent_of_strongest": 20, "kinetic_energy_and_motion": "Ca 60%, P 39%"}, {"frequency_cm-1": 229, "symmetry": "B2", "area_percent_of_strongest": 9, "kinetic_energy_and_motion": "Ca 40%, P 39%, Zn 21%; stretches Zn–P"}, {"frequency_cm-1": 235, "symmetry": "A2", "area_percent_of_strongest": 17, "kinetic_energy_and_motion": "P 95%"}, {"frequency_cm-1": 238, "symmetry": "A1", "area_percent_of_strongest": 52, "kinetic_energy_and_motion": "P 69%, Ca 30%"}, {"frequency_cm-1": 243, "symmetry": "A1", "area_percent_of_strongest": 30, "kinetic_energy_and_motion": "P 62%, Ca 32%"}, {"frequency_cm-1": 253, "symmetry": "B2", "area_percent_of_strongest": 2, "kinetic_energy_and_motion": "Ca 57%, P 39%"}, {"frequency_cm-1": 262, "symmetry": "A1", "area_percent_of_strongest": 33, "kinetic_energy_and_motion": "P 80%, Ca 19%; stretches Zn–P"}, {"frequency_cm-1": 264, "symmetry": "B1", "area_percent_of_strongest": 3, "kinetic_energy_and_motion": "P 63%, Ca 37%"}, {"frequency_cm-1": 271, "symmetry": "B2", "area_percent_of_strongest": 1, "kinetic_energy_and_motion": "P 56%, Ca 43%"}, {"frequency_cm-1": 283, "symmetry": "B2", "area_percent_of_strongest": 4, "kinetic_energy_and_motion": "P 87%"}, {"frequency_cm-1": 288, "symmetry": "B1", "area_percent_of_strongest": 2, "kinetic_energy_and_motion": "P 76%, Zn 18%; stretches Zn–P"}, {"frequency_cm-1": 288, "symmetry": "A2", "area_percent_of_strongest": 3, "kinetic_energy_and_motion": "P 77%, Zn 19%; stretches Zn–P"}, {"frequency_cm-1": 298, "symmetry": "B2", "area_percent_of_strongest": 8, "kinetic_energy_and_motion": "P 68%, Ca 31%"}, {"frequency_cm-1": 302, "symmetry": "A1", "area_percent_of_strongest": 53, "kinetic_energy_and_motion": "P 77%, Ca 16%"}], "optical_modes_by_where_symmetry_allows_them": {"Raman": "5A2", "Raman and infrared": "9A1 + 4B1 + 9B2"}, "mean_electronic_permittivity": 8.39}, "ground_state": {"method": "r²SCAN", "program": "dft", "energy_above_hull_meV_per_atom": 0, "magnetic_order": "none"}, "notes_on_the_results": {"notes": ["The line at 115 cm⁻¹ is 67% as strong as the strongest, so the calculation's error could make them change places.", "In the vibration at 159 cm⁻¹, with the largest move of an atom taken as 0.1 Å, the first-order changes of length include −0.02 to +0.08 Å for Zn–P (2.41 to 2.62 Å long, and changing most at 2.55) and −0.08 to +0.02 Å for Ca–P (2.81 to 3.00 Å long, and changing most at 2.87).", "For the three strongest lines, the sites with at least 15% of the kinetic energy are: Ca2 (42%) and Ca1 (37%) in the A1 line at 159 cm⁻¹; Zn (52%), Ca2 (25%) and P1 (20%) in the A2 line at 115 cm⁻¹; P1 (67%) and Ca1 (15%) in the A1 line at 302 cm⁻¹. An element's sites are numbered in the structure's order.", "With a least direct gap of only 1.59 eV in r²SCAN, the Raman strengths are rough, and in our test a gap of 1.2 eV gave ZnO the wrong strongest line. They grow fast as a gap narrows, so any error in the gap shows in them, and a laser of 2.33 eV that is near the real gap, or above it, gives other strengths, by resonance.", "Polar modes are given at their transverse frequencies, with only the Raman area that is scattered within about 15 cm⁻¹ of those. Their longitudinal and oblique waves scatter at other frequencies, up to 353 cm⁻¹, and are left out of the lines, the total and the shares."]}, "run_times": {"this_property": ["r²SCAN DFPT Γ-point phonons, permittivity and Born charges with their ground state (10 atoms, 80 k-points, further k-points of its own for the field's response): 70 s on 16 vCPUs (AMD EPYC).", "r²SCAN DFPT Raman tensors and χ⁽²⁾ with their ground state (10 atoms, 48 k-points, 384-point k-mesh for the density and further k-points of its own for the field's response): 5.1 min on 16 vCPUs (AMD EPYC).", "Together these used 1.7 vCPU-hours."]}}